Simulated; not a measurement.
{"formula": "CuGaCl4", "space_group": "P-42c", "property": "Seebeck coefficient against doping and temperature", "of": {"carriers": "holes"}, "method": {"name": "Boltzmann equation at a constant relaxation time, on HSE06's bands with spin–orbit coupling, as our own script fitted them to its levels and r²SCAN's", "program": "The DFT code and BoltzTraP2 26.3.1", "known_error": "In our only tests with gaps over 1 eV in r²SCAN, on three oxides and TiCoSb, whose gaps reach 2.2 eV, it fell short of all 14 measured coefficients, typically by a third. Our checks add no k-points between the lines that a note describes, so a value can occasionally be off by several times what they show, above all where many bands cross near an edge, as in a supercell."}, "notes": ["Each mass is that of one parabolic band with as many holes and the same conductivity or Seebeck coefficient.", "The values without an axis are for grains of all orientations side by side.", "While one sign of carrier conducts, the coefficient depends on how the relaxation time changes with energy, and not on its length. The second set of values has scattering in proportion to the density of states, which in doped crystals missed measurements by more, nearly always falling short, and sometimes had the wrong sign.", "Doping only moves the Fermi level in the static crystal's bands, which is crude at 10²¹ per cm³. Phonon drag and polarons are left out, and whether the crystal can be so doped or so heated isn't calculated.", "The remaining notes are on the crystal's structure and ground state.", "r²SCAN puts Cu's and Ag's filled d levels too high, so such a compound's gap is typically 1 to 2 eV too narrow, and can close."], "caution": "Some of these results are doubtful; see the notes after them.", "values": {"net_doping_per_cm3": [1e+18, 1e+19, 1e+20, 1e+21], "seebeck_coefficient_microvolt_per_K": {"300 K": [730, 532, 337, 166], "600 K": [836, 638, 440, 246], "900 K": [876, 677, 479, 282]}, "seebeck_coefficient_with_scattering_by_density_of_states_microvolt_per_K": {"300 K": [631, 432, 236, 58], "600 K": [752, 554, 356, 165], "900 K": [814, 615, 417, 222]}, "seebeck_coefficient_by_axis_microvolt_per_K": {"a": {"300 K": [747, 549, 354, 179], "600 K": [846, 647, 449, 254], "900 K": [881, 683, 484, 286]}, "c": {"300 K": [710, 512, 318, 148], "600 K": [823, 625, 427, 234], "900 K": [867, 669, 470, 274]}}, "conductivity_over_relaxation_time_1e18_per_ohm_m_s": {"300 K": [0.0028, 0.028, 0.27, 2.0], "600 K": [0.0013, 0.013, 0.13, 1.2], "900 K": [0.0009, 0.0089, 0.089, 0.85]}, "conductivity_over_relaxation_time_by_axis_1e18_per_ohm_m_s": {"a": {"300 K": [0.0022, 0.022, 0.22, 1.7], "600 K": [0.0012, 0.012, 0.11, 1.1], "900 K": [0.00082, 0.0082, 0.082, 0.79]}, "c": {"300 K": [0.0039, 0.039, 0.37, 2.6], "600 K": [0.0016, 0.016, 0.16, 1.4], "900 K": [0.001, 0.01, 0.1, 0.97]}}, "fermi_level_below_the_valence_band_top_eV": {"300 K": [-0.16, -0.1, -0.04, 0.03], "600 K": [-0.4, -0.28, -0.16, -0.04], "900 K": [-0.65, -0.48, -0.3, -0.11]}, "conductivity_mass_in_electron_masses": {"300 K": [10, 10, 11, 14], "600 K": [22, 22, 22, 24], "900 K": [31, 31, 32, 33]}, "seebeck_mass_in_electron_masses": {"300 K": [6.2, 6.3, 6.4, 7.1], "600 K": [7.1, 7.1, 7.1, 7.1], "900 K": [6.4, 6.4, 6.4, 6.3]}, "highest_power_factor_over_relaxation_time_1e10_W_per_m_K2_s": {"300 K": 5.6, "600 K": 7.1, "900 K": 6.7}, "doping_at_that_power_factor_per_cm3": {"300 K": 1e+21, "600 K": 1e+21, "900 K": 1e+21}, "seebeck_coefficient_at_that_power_factor_microvolt_per_K": {"300 K": 168, "600 K": 246, "900 K": 282}, "gap_of_these_bands_eV": 3.75}, "structure": {"cell": {"a": 5.43, "c": 10.141}, "sites": [["Cu", "2e", 0, 0, 0], ["Ga", "2b", 0.5, 0, 0.25], ["Cl", "8n", 0.2358, 0.2665, 0.6261]], "relaxed_in": "r²SCAN", "starting_structure": "a measured one from the Crystallography Open Database"}, "ground_state": {"method": "r²SCAN", "program": "dft", "energy_above_hull_meV_per_atom": 0, "magnetic_order": "none"}, "notes_on_the_results": {"notes": ["The holes are so heavy that they may hop rather than move in bands, which the calculation assumes.", "The bands are r²SCAN's, corrected by a fit to HSE06's own levels at 36 k-points. Near the edges the fit misses a point that is left out of it by about 6 meV, on average.", "The bands have a gap of 3.75 eV, against a gap of 2.27 eV in r²SCAN with spin–orbit coupling.", "Within 0.3 eV of their top, the valence bands have maxima at M (one valley), at Γ (one valley, 0.04 eV lower), at a point near k = (0.26, 0.11, 0.5) (one valley, in one spin–orbit branch, 0.09 eV lower), at a point near k = (0.19, 0.18, 0.5) (one valley, in one spin–orbit branch, 0.09 eV lower) and further off at other points. Here k is in the reciprocal axes of the conventional cell. Valleys with a barrier of under 15 meV between them count as one. Where the coupling parts the spins, a valley that is named for a point may lie beside it. Where two bands cross, the interpolation can make the crossing look like a valley.", "The sums count the calculated bands' states within 1.2 eV of the band edges, with BoltzTraP2's limit on the Fermi function's argument (fd._FD_XMAX) set to 60. For the second set, our script finds the mean squared velocity at each energy in bins of 0.005 meV, on up to eight randomly shifted k-meshes.", "BoltzTraP2 interpolated the bands from 261 k-points that symmetry leaves distinct, and misses further points near the edges by about 1 meV. The crystal's lattice planes lie up to 10.1 Å apart, so each k-point near a band edge was put on a line of 16 across the zone, at right angles to those planes. As a check, the sums were repeated with lines of half as many, and with a Fourier series that is smoother from one line to the next, each time with other random shifts. That changes the given tables of Seebeck coefficients and conductivities by 4% or less, with a coefficient's size taken as at least 86 μV/K and at most 500.", "The highest power factor is sought among the dopings of 10¹⁷ to 10²¹ per cm³ that give the coefficient the carriers' own sign, and leave the Fermi level within 0.5 eV of the gap. At 600 and 900 K it is still rising at one of those limits."]}, "run_times": {"this_property": ["r²SCAN+SOC single point with band energies, 4 runs (12 atoms, 36 k-points): from 10 s (bands at 6 k-points) to 47 s (bands at 57 k-points) on 16 vCPUs (AMD EPYC), summing to 91 s.", "Gaussian-process model of a hybrid's correction to the bands, 3 runs: 1 to 2 s each on 4 vCPUs (AMD EPYC), summing to 4 s.", "HSE06+SOC single point with band energies, 2 runs (12 atoms, 18 k-points, light settings): 2.2 min (bands at 12 k-points) and 2.5 min (bands at 18 k-points) on 16 vCPUs (AMD EPYC).", "r²SCAN+SOC single point with band energies, 2 runs (12 atoms, 36 k-points): 1.9 min (bands at 105 k-points) and 1.9 min (bands at 104 k-points) on 16 vCPUs (Intel Xeon).", "BoltzTraP2, band interpolation and Boltzmann transport, 3 runs (12 atoms, 24 bands): from 16 s (141 irreducible k-points) to 23 s (261 irreducible k-points) on 4 vCPUs (AMD EPYC), summing to 56 s.", "BoltzTraP2, band interpolation and search for valleys (12 atoms, 24 bands, 58 irreducible k-points): 3 s on 4 vCPUs (AMD EPYC).", "Together these used 2.7 vCPU-hours."]}}